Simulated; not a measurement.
{"formula": "Ba2Mg4Ge3Bi", "space_group": "P-4m2", "property": "plasma frequency and Fermi velocity", "method": {"name": "r²SCAN", "program": "The DFT code and BoltzTraP2 26.3.1", "known_error": "In our tests on 28 metals, its plasma frequencies missed the measured ones by 13% in the median and were mostly too high, most of all in the magnets Fe and FeSn, at 1.7 and 2.6 times the measured."}, "notes": ["BoltzTraP2 interpolated the bands from 9360 irreducible k-points. The sums over the Fermi surface are at 300 K, without spin–orbit coupling. The plasma frequency is Drude's, unscreened. All electrons are taken to have one mean free path λ, which isn't calculated. Correlations that make electrons heavier are left out."], "values": {"plasma_frequency_eV": 4.32, "rms_fermi_velocity_1e5_m_per_s": 10.8, "resistivity_times_mean_free_path_1e-16_ohm_m2": 33.6, "lowest_plasma_frequency_eV": 0.31, "highest_plasma_frequency_eV": 5.29, "resistivity_times_mean_free_path_along_best_axis_1e-16_ohm_m2": 22.5, "resistivity_times_mean_free_path_along_worst_axis_1e-16_ohm_m2": null}, "structure": {"cell": {"a": 4.829, "c": 11.311}, "sites": [["Ba", "2g", 0, 0.5, 0.2462], ["Mg", "1a", 0, 0, 0], ["Mg", "1b", 0.5, 0.5, 0], ["Mg", "2g", 0, 0.5, 0.6397], ["Ge", "1c", 0.5, 0.5, 0.5], ["Ge", "2g", 0, 0.5, 0.8725], ["Bi", "1d", 0, 0, 0.5]], "relaxed_in": "r²SCAN", "starting_structure": "a calculated one from the Alexandria database"}, "ground_state": {"method": "r²SCAN", "program": "dft", "energy_above_hull_meV_per_atom": 75, "magnetic_order": "none"}, "notes_on_the_results": {"notes": ["The plasma frequency is 5.29 eV in the ab plane and 0.31 along c, with a root mean square of 4.32. On their own k-mesh, these sums have 0.16 states per eV and atom at the Fermi level.", "The resistivity times λ is 22.5 × 10⁻¹⁶ Ω m² in the ab plane and 3700 along c, with a harmonic mean of 33.6. A product of over 999 isn't given as a value, since it is only rough, and the k-mesh's noise can make it far too low."]}, "run_times": {"this_property": ["r²SCAN single point with band energies (10 atoms, 192 k-points, bands at 40 k-points): 29 s on 4 vCPUs (AMD EPYC).", "r²SCAN single point with band energies, 16 runs (10 atoms, 192 k-points): from 14 s (bands at 216 k-points) to 99 s (bands at 2,340 k-points) on 16 vCPUs (AMD EPYC), summing to 12 min.", "BoltzTraP2, band interpolation and Boltzmann transport, 5 runs (10 atoms, 5 bands): from 7 s (40 irreducible k-points) to 22 s (1,260 irreducible k-points) on 4 vCPUs (AMD EPYC), summing to 56 s.", "BoltzTraP2, band interpolation and Boltzmann transport, 2 runs (10 atoms, 5 bands): 58 s (3,410 irreducible k-points) and 6.6 min (9,360 irreducible k-points) on 32 vCPUs.", "Together these used 7.3 vCPU-hours."]}}